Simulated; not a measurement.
{"formula": "Zr3S", "space_group": "Cmcm", "property": "phonon-limited electrical resistivity", "method": {"name": "Harmonic phonons and their coupling to the electrons by linear response in r²SCAN, without spin–orbit coupling, and then the Boltzmann equation, whose result our own script scales to the converged plasma energy", "program": "dft", "known_error": "In our tests it gave 0.35 to 1.6 times the measured resistivities of 37 compounds, and typically 0.85 times."}, "notes": ["The mesh of phonons stands for a supercell 13 Å wide. The electrons' smearing of 0.4 eV, with which the phonons were calculated, can hide a weak charge-density wave. For the sums over the Fermi surface, the phonons and their coupling were interpolated onto a much denser mesh.", "The resistivity that is given without an axis is the inverse of the conductivity's mean over directions, the mean free path is a mean too, and the plasma energy a root mean square.", "In our tests on 20 superconductors, λ in r²SCAN was typically 1.5 times the value inferred from experiment."], "caution": "Some of these results are doubtful; see the notes after them.", "structure": {"cell": {"a": 3.634, "b": 10.164, "c": 8.474}, "sites": [["Zr", "4c", 0, 0.057, 0.25], ["Zr", "8f", 0, 0.3603, 0.046], ["S", "4c", 0, 0.7702, 0.25]], "relaxed_in": "r²SCAN", "starting_structure": "a calculated one from the Alexandria database"}, "values": {"resistivity_300K_microohm_cm": 67, "resistivity_by_axis_300K_microohm_cm": {"a": 60, "b": 63, "c": 79}, "resistivity_rise_300K_percent_per_K": 0.37, "resistivity_77K_microohm_cm": 9.8, "resistivity_of_8nm_wire_along_best_of_three_axes_300K_microohm_cm": 85, "current_weighted_mean_free_path_300K_nm": 4.1, "drude_lifetime_300K_fs": 11, "electronic_thermal_conductivity_by_wiedemann_franz_300K_W_per_m_K": 11, "plasma_energy_eV": 2.6, "plasma_energy_by_axis_eV": {"a": 2.7, "b": 2.7, "c": 2.4}, "root_mean_square_fermi_speed_1e6_m_per_s": 0.32, "states_of_both_spins_at_fermi_level_per_eV_per_atom": 0.49, "electron_phonon_coupling_lambda": 0.41, "transport_electron_phonon_coupling": 0.41, "phonon_energy_below_which_half_of_the_transport_coupling_lies_meV": 18, "phonon_energy_below_which_half_of_the_resistivity_at_77K_lies_meV": 16}, "ground_state": {"method": "r²SCAN", "program": "dft", "energy_above_hull_meV_per_atom": 28, "magnetic_order": "none"}, "notes_on_the_results": {"notes": ["In μΩ cm, the resistivity is 1207 times the transport coupling, λ_tr, over the square of the plasma energy in eV, times 0.95 for how fully 300 K excites the phonons, and times 0.96 for the rest: the current favours the states that scatter least, and the bands change within kT of the Fermi level. The rise with temperature and the value at 77 K are by Ziman's formula, which at 77 K lay 10 to 80% above the full Boltzmann equation in our tests.", "The wire is a square one along a, the best of three directions at right angles, whose walls scatter every electron diffusely. Wires in other directions may differ: in our two tests on cubic metals, they gave up to 7% more in NiAl, and about twice as much in ReO₃.", "The mean free path isn't scaled to the converged plasma energy, and its convergence with the mesh for the Fermi surface wasn't checked. With an eighth of the points on the mesh for the Fermi surface, the resistivity comes out within 1%, and the wire's differs by under 1%. The full mesh's density of states is within 3% of the converged one. The phonons' own mesh wasn't refined. At q = (0, 0, 0.5), q = (0, 1, 0.5) and q = (0.5, 0.5, 0) in the reciprocal axes of the cell that is given, where a distortion would double the primitive cell, the phonons are merely interpolated, so an instability there could be missed.", "The remaining notes are on the crystal's structure and ground state.", "Learned potentials relaxed some other structures of this formula and put them higher, and DFT didn't calculate them, so one may still be lower."]}, "run_times": {"this_property": ["r²SCAN single point, 2 runs (8 atoms): 6 s (81 k-points) and 23 s (600 k-points) on 4 vCPUs (AMD EPYC).", "r²SCAN relaxation (8 atoms, 240 k-points, 4 steps): 10 s on 16 vCPUs (AMD EPYC).", "r²SCAN DFPT electron–phonon coupling with its ground state, Boltzmann resistivity and Eliashberg equations (8 atoms, 324 k-points, 12-point q-mesh, 2,592-point fine k- and q-mesh): 28 min on 60 vCPUs (AMD EPYC).", "Together these used 28 vCPU-hours."]}}